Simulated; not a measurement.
{"material": "Mg(0001) on B-ended MoB₂(0001) (rhombohedral MoB₂ structure)", "family": "metal films on borides", "design": {"metal": "Mg(0001)", "substrate": "MoB2(0001):B"}, "interface": "Mg(0001) on B-ended MoB₂(0001) (rhombohedral MoB₂ structure)", "metal_structure": "hcp", "model": "A clean film on a clean face, at 0 K. It is strained to a common cell with at least six of its atoms to a layer, and never to a smaller one or a multiple of that, even where the two lattices match, so it usually meets the face at many different sites. The work of adhesion is the work to part them, or twice the metal's surface energy if that is less. The contact angle follows from it by the Young–Dupré equation.", "method": "r²SCAN+rVV10 with PAW at 450 eV, in the DFT code. The learned potential PET-MAD searched for the face's reconstruction and the film's placing, and DFT relaxed the lowest that it found, with the ceramic's lower half held and the film's outer layers rigid. There is no dipole correction. Each material's crystal and surface energy, and an insulator's band edges, were calculated once beforehand, and aren't among this design's timed runs.", "check_against_measurements": {"summary": "The work of adhesion was compared with published wetting, mostly read at second hand (Samsonov 1973, Passerone 2006 and 2007, and others). Nearly all is of liquid drops, whose works were divided by 0.78, the median ratio of the liquids' measured tensions to the calculated surface energies. On 18 pairs, changes were 1.21 J/m² off, against 1.36 for predicting none. All 18 were calculated to wet fully, though 13 were measured at over 90°, perhaps on oxidised faces. Each value is then twice the metal's surface energy, whatever the substrate. With one disputed pair, Cu on TiB₂, the method is no better than predicting no change. The height is unchecked. Those pairs are all on TiB₂, ZrB₂ and HfB₂, so the other borides are unchecked, as are films of Sb, Bi and compounds.", "properties": {"work of adhesion": {"bar": "missed, with an error in a change of 1.21 J/m² where at most 0.45 was allowed, and 55% of signs right where 80% were needed", "least_change_taken_as_resolved": "1.3 J/m²"}}}, "known_limit": "The work to part is the strained film's, while the metal's surface energy is the unstrained one. The contact angle, the cap on the work of adhesion and any interface energy therefore mix the two, and may be biased where the strain changes the film's area by over 5%, as it does in this cell. The size of that bias wasn't calculated.", "warnings": ["This face's ending names its highest atoms, or an ionic crystal's highest cation, which needn't make up its whole outer plane."], "work_of_adhesion_J_per_m2": 1.33, "work_to_part_J_per_m2": 2.46, "work_to_part_before_sides_relax_J_per_m2": 2.58, "work_to_part_by_PET_MAD_J_per_m2": 2.04, "given_back_as_sides_relax_J_per_m2": {"film": 0.05, "ceramic": 0.06}, "contact_angle_degrees": 0, "metal_surface_energy_J_per_m2": 0.66, "ceramic_surface_energy_mean_of_both_faces_J_per_m2": 3.67, "first_layer_above_highest_ceramic_atom_angstrom": 2.05, "first_layer_to_nearest_ceramic_atom": {"Mg–B": {"least_angstrom": 2.35, "mean_angstrom": 2.37, "film_atoms": 7, "film_atoms_near_the_least": 7, "near_means_within_angstrom": 0.35}, "Mg–Mo": {"least_angstrom": 3.44, "mean_angstrom": 3.86, "film_atoms": 7, "film_atoms_near_the_least": 1, "near_means_within_angstrom": 0.35}}, "in_the_top_angstrom_of_a_cell_of_the_bare_face": "2 B", "area_angstrom2": 54.9, "film_principal_strains": [-0.0547, -0.0547], "angle_as_laid_between_film_shortest_in_plane_bond_and_face_shortest_repeat_degrees": 21.8, "k_mesh": [4, 4, 1], "crystals": ["MoB₂ is indexed in R-3m, with a = 3.010 Å, c = 20.848 Å, as DFT relaxed it. It started from the Materials Project's entry mp-2331, which PET-MAD relaxed first."], "structure_relaxed_by_PET_MAD": {"cell_angstrom": [[-7.524, 2.606, 0.0], [-6.019, -5.213, 0.0], [0.0, 0.0, 33.218]], "elements": ["B", "B", "B", "B", "B", "B", "B", "B", "B", "B", "B", "B", "B", "B", "Mo", "Mo", "Mo", "Mo", "Mo", "Mo", "Mo", "B", "B", "B", "B", "B", "B", "B", "B", "B", "B", "B", "B", "B", "B", "Mo", "Mo", "Mo", "Mo", "Mo", "Mo", "Mo", "B", "B", "B", "B", "B", "B", "B", "B", "B", "B", "B", "B", "B", "B", "Mo", "Mo", "Mo", "Mo", "Mo", "Mo", "Mo", "B", "B", "B", "B", "B", "B", "B", "B", "B", "B", "B", "B", "B", "B", "Mo", "Mo", "Mo", "Mo", "Mo", "Mo", "Mo", "Mg", "Mg", "Mg", "Mg", "Mg", "Mg", "Mg", "Mg", "Mg", "Mg", "Mg", "Mg", "Mg", "Mg", "Mg", "Mg", "Mg", "Mg", "Mg", "Mg", "Mg", "Mg", "Mg", "Mg", "Mg", "Mg", "Mg", "Mg"], "positions_angstrom": [[-9.034, -3.469, 17.745], [-7.515, -0.868, 17.767], [-6.023, -3.488, 17.762], [-4.542, -0.878, 17.852], [-10.509, -0.883, 17.851], [-1.504, -0.843, 17.842], [-6.022, 1.736, 17.911], [-10.533, -2.613, 17.764], [-9.007, 0.013, 17.831], [-7.527, -2.608, 17.87], [-6.025, 0.003, 17.753], [-4.518, -2.634, 17.843], [-3.031, 0.016, 17.83], [-7.52, 2.605, 17.752], [-4.519, 0.869, 16.173], [-9.035, -1.733, 16.179], [-7.527, -4.348, 16.177], [-6.017, -1.735, 16.179], [-12.04, -1.738, 16.175], [-3.013, -1.738, 16.194], [-7.526, 0.871, 16.175], [-10.538, -2.608, 14.606], [-9.035, 0.003, 14.613], [-7.527, -2.607, 14.613], [-6.023, 0.0, 14.605], [-4.514, -2.607, 14.613], [-3.015, -0.005, 14.613], [-7.524, 2.605, 14.605], [-4.518, 0.868, 13.971], [-9.034, -1.736, 13.975], [-7.529, -4.345, 13.974], [-6.022, -1.737, 13.975], [-12.042, -1.736, 13.972], [-3.014, -1.737, 13.978], [-7.529, 0.869, 13.971], [-10.533, -2.606, 12.39], [-9.029, 0.001, 12.392], [-7.524, -2.606, 12.393], [-6.019, 0.0, 12.39], [-4.513, -2.606, 12.392], [-3.01, -0.0, 12.392], [0.0, 0.001, 12.39], [-4.514, 0.869, 10.839], [-9.029, -1.738, 10.839], [-7.524, -4.344, 10.839], [-6.019, -1.738, 10.839], [-12.038, -1.738, 10.839], [-3.01, -1.738, 10.839], [-7.524, 0.869, 10.839], [-9.029, -3.475, 10.789], [-7.524, -0.869, 10.789], [-6.019, -3.475, 10.789], [-4.514, -0.869, 10.789], [-10.534, -0.869, 10.789], [-1.505, -0.869, 10.789], [-6.019, 1.738, 10.789], [-10.533, -2.607, 9.233], [-9.028, -0.0, 9.233], [-7.524, -2.607, 9.233], [-6.019, -0.0, 9.233], [-4.514, -2.607, 9.233], [-3.009, -0.0, 9.233], [-7.524, 2.606, 9.233], [-9.029, -3.475, 7.6], [-7.524, -0.869, 7.6], [-6.019, -3.475, 7.6], [-4.514, -0.869, 7.6], [-10.534, -0.869, 7.6], [-1.505, -0.869, 7.6], [-6.019, 1.737, 7.6], [-10.534, -2.606, 6.978], [-9.029, -0.0, 6.978], [-7.524, -2.606, 6.978], [-6.019, -0.0, 6.978], [-4.514, -2.606, 6.978], [-3.01, -0.0, 6.978], [-7.524, 2.606, 6.978], [-9.029, -3.475, 5.5], [-7.524, -0.869, 5.5], [-6.019, -3.475, 5.5], [-4.514, -0.869, 5.5], [-10.534, -0.869, 5.5], [-1.505, -0.869, 5.5], [-6.019, 1.737, 5.5], [-13.786, -3.247, 19.981], [-8.553, -3.955, 19.965], [-11.146, -2.024, 19.944], [-13.411, -0.035, 19.923], [-8.326, -1.017, 19.958], [-16.581, -4.305, 19.594], [-11.38, -4.951, 19.966], [-12.107, -3.409, 22.546], [-14.445, -1.54, 22.496], [-9.327, -2.316, 22.495], [-11.673, -0.411, 22.465], [-6.535, -1.154, 22.493], [-14.923, -4.53, 22.474], [-9.728, -5.287, 22.479], [-13.832, -3.162, 25.155], [-8.673, -3.906, 25.155], [-11.037, -2.045, 25.155], [-13.402, -0.183, 25.155], [-8.243, -0.928, 25.155], [-16.627, -4.279, 25.155], [-11.467, -5.023, 25.155], [-12.112, -3.41, 27.718], [-14.477, -1.548, 27.718], [-9.318, -2.293, 27.718], [-11.682, -0.431, 27.718], [-6.523, -1.176, 27.718], [-14.907, -4.527, 27.718], [-9.748, -5.272, 27.718]]}, "structure_relaxed_by_DFT": {"cell_angstrom": [[-7.524, 2.606, 0.0], [-6.019, -5.213, 0.0], [0.0, 0.0, 33.218]], "elements": ["B", "B", "B", "B", "B", "B", "B", "B", "B", "B", "B", "B", "B", "B", "Mo", "Mo", "Mo", "Mo", "Mo", "Mo", "Mo", "B", "B", "B", "B", "B", "B", "B", "B", "B", "B", "B", "B", "B", "B", "Mo", "Mo", "Mo", "Mo", "Mo", "Mo", "Mo", "B", "B", "B", "B", "B", "B", "B", "B", "B", "B", "B", "B", "B", "B", "Mo", "Mo", "Mo", "Mo", "Mo", "Mo", "Mo", "B", "B", "B", "B", "B", "B", "B", "B", "B", "B", "B", "B", "B", "B", "Mo", "Mo", "Mo", "Mo", "Mo", "Mo", "Mo", "Mg", "Mg", "Mg", "Mg", "Mg", "Mg", "Mg", "Mg", "Mg", "Mg", "Mg", "Mg", "Mg", "Mg", "Mg", "Mg", "Mg", "Mg", "Mg", "Mg", "Mg", "Mg", "Mg", "Mg", "Mg", "Mg", "Mg", "Mg"], "positions_angstrom": [[-9.031, -3.467, 17.709], [-7.519, -0.868, 17.724], [-6.026, -3.48, 17.719], [-4.536, -0.87, 17.804], [-10.52, -0.88, 17.802], [-1.501, -0.847, 17.798], [-6.021, 1.739, 17.866], [-10.532, -2.611, 17.736], [-9.014, 0.007, 17.801], [-7.526, -2.605, 17.841], [-6.027, 0.005, 17.726], [-4.521, -2.62, 17.807], [-3.021, 0.016, 17.802], [-7.521, 2.611, 17.726], [-4.522, 0.87, 16.18], [-9.035, -1.734, 16.182], [-7.523, -4.347, 16.181], [-6.018, -1.731, 16.182], [-12.037, -1.739, 16.182], [-3.012, -1.736, 16.197], [-7.523, 0.874, 16.181], [-10.536, -2.606, 14.611], [-9.032, 0.003, 14.618], [-7.525, -2.605, 14.615], [-6.02, 0.003, 14.611], [-4.513, -2.605, 14.618], [-3.012, -0.002, 14.618], [-7.523, 2.607, 14.61], [-4.514, 0.868, 13.989], [-9.03, -1.736, 13.99], [-7.526, -4.344, 13.99], [-6.019, -1.737, 13.991], [-12.039, -1.734, 13.99], [-3.011, -1.737, 14.002], [-7.527, 0.869, 13.989], [-10.533, -2.606, 12.393], [-9.03, 0.001, 12.393], [-7.524, -2.606, 12.395], [-6.02, -0.001, 12.393], [-4.514, -2.606, 12.393], [-3.01, -0.0, 12.393], [-0.001, 0.002, 12.394], [-4.514, 0.869, 10.839], [-9.029, -1.738, 10.839], [-7.524, -4.344, 10.839], [-6.019, -1.738, 10.839], [-12.038, -1.738, 10.839], [-3.01, -1.738, 10.839], [-7.524, 0.869, 10.839], [-9.029, -3.475, 10.789], [-7.524, -0.869, 10.789], [-6.019, -3.475, 10.789], [-4.514, -0.869, 10.789], [-10.534, -0.869, 10.789], [-1.505, -0.869, 10.789], [-6.019, 1.738, 10.789], [-10.533, -2.607, 9.233], [-9.028, -0.0, 9.233], [-7.524, -2.607, 9.233], [-6.019, -0.0, 9.233], [-4.514, -2.607, 9.233], [-3.009, -0.0, 9.233], [-7.524, 2.606, 9.233], [-9.029, -3.475, 7.6], [-7.524, -0.869, 7.6], [-6.019, -3.475, 7.6], [-4.514, -0.869, 7.6], [-10.534, -0.869, 7.6], [-1.505, -0.869, 7.6], [-6.019, 1.737, 7.6], [-10.534, -2.606, 6.978], [-9.029, -0.0, 6.978], [-7.524, -2.606, 6.978], [-6.019, -0.0, 6.978], [-4.514, -2.606, 6.978], [-3.01, -0.0, 6.978], [-7.524, 2.606, 6.978], [-9.029, -3.475, 5.5], [-7.524, -0.869, 5.5], [-6.019, -3.475, 5.5], [-4.514, -0.869, 5.5], [-10.534, -0.869, 5.5], [-1.505, -0.869, 5.5], [-6.019, 1.737, 5.5], [-13.785, -3.231, 19.978], [-8.575, -3.95, 19.962], [-11.081, -2.055, 19.957], [-13.396, -0.112, 19.94], [-8.276, -1.008, 19.957], [-16.582, -4.31, 19.634], [-11.398, -4.997, 19.97], [-12.093, -3.426, 22.536], [-14.448, -1.56, 22.493], [-9.306, -2.319, 22.491], [-11.656, -0.436, 22.457], [-6.512, -1.183, 22.492], [-14.905, -4.54, 22.468], [-9.725, -5.3, 22.465], [-13.813, -3.17, 25.09], [-8.654, -3.915, 25.09], [-11.019, -2.053, 25.09], [-13.384, -0.192, 25.09], [-8.224, -0.936, 25.09], [-16.608, -4.288, 25.09], [-11.449, -5.032, 25.09], [-12.094, -3.419, 27.653], [-14.458, -1.557, 27.653], [-9.299, -2.302, 27.653], [-11.664, -0.44, 27.653], [-6.504, -1.185, 27.653], [-14.888, -4.536, 27.653], [-9.729, -5.28, 27.653]]}, "work_of_adhesion_is_capped": "The calculated work to part is larger than the metal's own work of cohesion, so the work of adhesion is the latter. The work to part is the interface's, and a margin of under about 0.1 J/m² doesn't settle which would break first.", "run_times": ["search of a film's placings with PET-MAD (112 atoms): 40 s on 16 vCPUs (AMD EPYC).", "r²SCAN+rVV10 relaxation of a slab, 5 runs (28 to 112 atoms): 32 to 232 s each on 16 vCPUs (AMD EPYC, Intel Xeon)."]}